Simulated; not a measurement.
{"formula": "Sr2In3Sn2", "space_group": "C2/m", "property": "plasma frequency and Fermi velocity", "method": {"name": "r²SCAN", "program": "The DFT code and BoltzTraP2 26.3.1", "known_error": "In our tests on 28 metals, its plasma frequencies missed the measured ones by 13% in the median and were mostly too high, most of all in the magnets Fe and FeSn, at 1.7 and 2.6 times the measured."}, "notes": ["BoltzTraP2 interpolated the bands from 2108 irreducible k-points. The sums over the Fermi surface are at 300 K, without spin–orbit coupling. The plasma frequency is Drude's, unscreened. All electrons are taken to have one mean free path λ, which isn't calculated. Correlations that make electrons heavier are left out.", "The remaining notes are on the crystal's structure and ground state.", "r²SCAN puts grey tin, the reference for Sn, about 0.1 eV per atom too far below white tin, the metal (against the real difference in Mehl et al., arXiv:2010.07168). So a metal's formation energy can be about 0.1 eV too high for each Sn atom, as our fit to measured intermetallics also finds, with a wide scatter. That changes its energy above the hull only where elemental Sn is a competing phase."], "values": {"plasma_frequency_eV": 4.27, "rms_fermi_velocity_1e5_m_per_s": 6.75, "resistivity_times_mean_free_path_1e-16_ohm_m2": 19.3, "lowest_plasma_frequency_eV": 3.61, "highest_plasma_frequency_eV": 4.61, "resistivity_times_mean_free_path_along_best_axis_1e-16_ohm_m2": 16.4, "resistivity_times_mean_free_path_along_worst_axis_1e-16_ohm_m2": 25.9}, "structure": {"cell": {"a": 11.763, "b": 4.684, "c": 7.838, "beta": 99.94}, "sites": [["Sr", "4i", 0.3831, 0, 0.6851], ["In", "2a", 0, 0, 0], ["In", "4i", 0.3069, 0, 0.1251], ["Sn", "4i", 0.098, 0, 0.6371]], "relaxed_in": "r²SCAN", "starting_structure": "a calculated one from the Alexandria database"}, "ground_state": {"method": "r²SCAN", "program": "dft", "energy_above_hull_meV_per_atom": 97, "magnetic_order": "none"}, "notes_on_the_results": {"notes": ["The plasma frequency is 4.61 eV along b, 4.52 at 12° from the normal to the bc plane and 3.61 at 12° from c, with a root mean square of 4.27. On their own k-mesh, these sums have 0.46 states per eV and atom at the Fermi level.", "The resistivity times λ is 16.4 × 10⁻¹⁶ Ω m² along b, 18.1 at 11° from the normal to the bc plane and 25.9 at 11° from c, with a harmonic mean of 19.3.", "The remaining notes are on the crystal's structure and ground state.", "Another structure of this formula, one from Alexandria in space group C2/m too but with its atoms arranged differently, lies 54 meV per atom below the crystal."]}, "run_times": {"this_property": ["r²SCAN single point with band energies, 7 runs (7 atoms, 200 k-points): from 7 s (bands at 102 k-points) to 48 s (bands at 2,108 k-points) on 16 vCPUs, summing to 2.6 min.", "BoltzTraP2, band interpolation and Boltzmann transport, 4 runs (7 atoms): from 5 s (4 bands, 102 irreducible k-points) to 20 s (5 bands, 2,108 irreducible k-points) on 4 vCPUs (Intel Xeon), summing to 38 s.", "Together these used 44 vCPU-minutes."]}}